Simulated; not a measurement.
{"formula": "Zr2Pd2GaSb", "space_group": "I-42d", "property": "refractive index and optical absorption", "method": {"name": "r²SCAN by independent particles, moved to HSE06's gap, without excitons, local fields, phonons or spin–orbit coupling", "program": "dft", "known_error": "In our tests on 54 crystals with direct gaps over 1.2 eV, it missed the refractive index measured below the gap by 3% on average, while Abbe numbers were about a quarter too high, and absorption near the edge was often only half the measured."}, "notes": ["If p, d or f levels of Sb form a band edge, spin–orbit coupling mixes them, which can brighten a weak or forbidden transition, though not one that parity forbids.", "The onsets share the error of HSE06's gap. In our tests on nine compounds of Pd, Pt or Ir without moments, none an oxide, fluoride or chloride, HSE06 missed the measured gap by 0.3 eV on average, either way.", "The remaining notes are on the crystal's structure and ground state.", "In an intermetallic compound, boride, carbide or silicide of a transition metal, the gap in r²SCAN can be too wide as well as too narrow."], "values": {"refractive_index_at_long_wavelengths": 4.32, "electronic_permittivity": 18.7, "refractive_index_at_589_nm": 5.01, "refractive_index_at_589_nm_by_polarisation": {"across c": 4.85, "along c": 5.34}, "birefringence_at_long_wavelengths": 0.01, "birefringence_at_589_nm": 0.488, "abbe_number": null, "onset_of_direct_absorption_at_1_per_μm_eV": 0.98, "onset_above_band_gap_eV": 0.23, "onset_of_direct_absorption_at_10_per_μm_eV": 1.5, "direct_absorption_at_589_nm_per_μm": 39, "efficiency_of_an_ideal_solar_cell_0.5_μm_thick_by_direct_absorption_percent": 21.3}, "structure": {"cell": {"a": 6.266, "c": 12.507}, "sites": [["Zr", "8c", 0, 0, 0.2441], ["Pd", "8d", 0.246, 0.25, 0.125], ["Ga", "4a", 0, 0, 0], ["Sb", "4b", 0, 0, 0.5]], "relaxed_in": "r²SCAN", "starting_structure": "a calculated one from the Open Quantum Materials Database"}, "ground_state": {"method": "r²SCAN", "program": "dft", "energy_above_hull_meV_per_atom": 0, "magnetic_order": "none"}, "notes_on_the_results": {"notes": ["Every transition is moved up by 0.11 eV, which makes the least direct gap 0.76 eV, as in HSE06. That is also its band gap.", "The transition across r²SCAN's least direct gap, at Γ, is forbidden or nearly so: its Kane energy 2|p|²/m is under 0.01 eV. The first transition at that point whose mean Kane energy is 1 eV or more lies 1.07 eV higher.", "The polarisations' onsets lie close together: their spread, from where one reaches 1 per μm to where all do, is 0.08 eV.", "Up to 8 eV, the mean ε₂, smoothed, has a peak of 23 at 2.4 eV.", "Light of 589 nm lies above the direct gap, so the index there is the real part of a complex one, which we haven't tested and which can change fast with the wavelength. The mean index doesn't rise from 656 nm to 486, where it is 5.08 and 4.35, so it has no Abbe number.", "Sunlight (AM1.5G) offers 57.2 mA/cm² above the band gap of 0.76 eV, of which a film 500 nm thick on a mirror, with no reflection at its front, absorbs 48.9. With only the radiative loss of a perfect absorber with that gap, a film's efficiency would be 21.3%."]}, "run_times": {"this_property": ["HSE06 single point with band energies (12 atoms, 75 k-points, bands at 6 k-points): 78 s on 16 vCPUs (AMD EPYC).", "r²SCAN single point with independent-particle optics, 2 runs (12 atoms, 147 k-points): 44 s (1 k-point for the optics, 58 empty bands) and 9.5 min (88 empty bands) on 4 vCPUs (AMD EPYC).", "Together these used 62 vCPU-minutes."]}}